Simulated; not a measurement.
{"formula": "CdCN3H6Br3", "space_group": "C2/c", "property": "lattice thermal conductivity", "of": {"temperature_K": 600}, "method": {"name": "the phonons' Boltzmann equation by relaxation times, with three-phonon and isotope scattering, and wave-like tunnelling between branches, on forces from r²SCAN+rVV10", "program": "The DFT code and phono3py 4.13, with our own scripts for the force constants", "known_error": "In our tests near 300 K, some in PBEsol, crystals that were too anharmonic for this method or had imaginary modes came out at 0.3 to 4 times the measured value."}, "notes": ["The crystal is taken as perfectly ordered, and any mixing of its elements on one kind of site, as in a solid solution, would usually lower the conductivity, and greatly if their masses differ widely.", "Hydrogen's zero-point motion is large, and its effect on the force constants is left out. An element's sites are numbered in the order in which the structure lists them.", "Wavevectors q are in the reciprocal axes of the conventional cell. After ≡ comes the shortest equivalent one.", "The remaining notes are on the crystal's structure and ground state.", "The gap in r²SCAN+rVV10 is typically 20 to 30% too narrow, by our tests."], "caution": "Some of these results are doubtful; see the notes after them.", "values": {"conductivity_W_per_m_K": null}, "structure": {"cell": {"a": 7.485, "b": 16.023, "c": 7.387, "beta": 109.73}, "sites": [["Cd", "4e", 0, 0.0493, 0.25], ["C", "4e", 0, 0.6855, 0.25], ["N", "4e", 0, 0.7685, 0.25], ["N", "8f", 0.0191, 0.3561, 0.9109], ["H", "8f", 0.0074, 0.1997, 0.8701], ["H", "8f", 0.0243, 0.3254, 0.0321], ["H", "8f", 0.0347, 0.4187, 0.9151], ["Br", "4e", 0, 0.2108, 0.25], ["Br", "8f", 0.2376, 0.0449, 0.6461]], "relaxed_in": "r²SCAN+rVV10", "starting_structure": "a calculated one from the Materials Project"}, "ground_state": {"method": "r²SCAN+rVV10", "program": "dft", "energy_above_hull_meV_per_atom": 20, "magnetic_order": "none"}, "notes_on_the_results": {"notes": ["The conductivity isn't settled, since the fitted force constants give imaginary phonons, among them one of 16i cm⁻¹ at the zone-boundary point q = (1, 0, 0) ≡ (0, 1, 0) (in the Brillouin zone of C2/c), with 51% of its kinetic energy on Br (30% on Br1 and 20% on Br2), 24% on N (14% on N2 and 10% on N1) and 15% on Cd, so the crystal may be unstable at 0 K in this method, though the error from the fit or the k-points can be as large in a soft mode.", "With the imaginary modes simply left out, phono3py gives 0.77 W/(m K) at 600 K, as a mean over directions, with principal values from 0.29 to 1.0. That is by relaxation times and tunnelling, and without four-phonon scattering. It may be far off, and counts as no value. In our test in DFT, five real crystals with modes of up to 110i cm⁻¹ came out at 0.3 to 1.9 times their measured conductivities.", "Its harmonic spectrum, by frozen waves, leaves it unsettled whether any mode is imaginary. The lowest came out at 7i cm⁻¹ at q = (0, 4/5, 0)."]}, "run_times": {"this_property": ["Drawing of randomly displaced supercells: 3 s on 4 vCPUs (Intel Xeon).", "r²SCAN+rVV10 single point, 74 runs: from 6 s (140 atoms, 2 k-points) to 21 s (140 atoms, 4 k-points) on 16 vCPUs (AMD EPYC), summing to 14 min.", "r²SCAN DFPT permittivity and Born charges with their ground state (28 atoms, 3×3×3 k-mesh, further k-points of its own for the field's response): 23 s on 16 vCPUs (AMD EPYC).", "phono3py, harmonic phonons, after a fit of force constants to given forces (28 atoms, 150 q-points): 5.5 min on 16 vCPUs (AMD EPYC).", "phono3py, phonon Boltzmann transport by relaxation times with three-phonon scattering, after a fit of force constants to given forces (28 atoms, 150 q-points): 8.2 min on 16 vCPUs (AMD EPYC).", "Together these used 7.5 vCPU-hours."]}}